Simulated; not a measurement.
{"formula": "CaHfSiO5", "space_group": "C2/c", "property": "infrared spectrum", "method": {"name": "r²SCAN, from the harmonic vibrations at Γ and the Born charges", "program": "dft", "known_error": "In our tests of r²SCAN on 200 measured infrared and Raman lines of 41 crystals, half of the frequencies were within 1.6% and nine in ten within 7%, soft ones worst, but no intensity was compared with a measurement."}, "notes": ["By symmetry, the optical modes are 9Ag + 12Bg, seen in Raman spectra alone; and 11Au + 13Bu, seen in infrared spectra alone.", "Only a few kinds of bond are examined in naming a mode's motion, so it may also stretch others.", "The lines are at their harmonic, transverse frequencies, and a negative one is imaginary. Stability away from Γ wasn't calculated. Intensities are areas, averaged over directions and for a mole of the formula as it's written. A relative one has the largest as 100, and is null where symmetry forbids the line. Brackets give the direction of the field that is absorbed. Only the main shares of the kinetic energy are given.", "The values leave out spin–orbit coupling.", "The remaining notes are on the crystal's structure and ground state.", "The gap in r²SCAN is typically 20 to 30% too narrow, by our tests."], "caution": "Some of these results are doubtful; see the notes after them.", "values": {"infrared_active_lines": 24, "strongest_line_cm-1": null, "as_calculated_for_the_unstable_structure": {"strongest_line_cm-1": 848, "its_intensity_km_per_mol": 1023, "total_intensity_km_per_mol": 7480, "highest_polar_longitudinal_frequency_cm-1": 1005, "lines": [{"frequency_cm-1": -51, "symmetry": "Bg", "relative_intensity": null, "raman_active": true, "kinetic_energy": "Ca 77%, O 20%"}, {"frequency_cm-1": -15, "symmetry": "Bu (⊥ b)", "relative_intensity": 14, "raman_active": false, "kinetic_energy": "Ca 80%"}, {"frequency_cm-1": 103, "symmetry": "Bu (⊥ b)", "relative_intensity": 2, "raman_active": false, "kinetic_energy": "Hf 68%, O 20%"}, {"frequency_cm-1": 105, "symmetry": "Au (∥ b)", "relative_intensity": 0, "raman_active": false, "kinetic_energy": "Hf 71%, O 24%"}, {"frequency_cm-1": 138, "symmetry": "Bg", "relative_intensity": null, "raman_active": true, "kinetic_energy": "O 65%, Ca 20%"}, {"frequency_cm-1": 164, "symmetry": "Bu (⊥ b)", "relative_intensity": 22, "raman_active": false, "kinetic_energy": "O 44%, Hf 36%, Si 16%"}, {"frequency_cm-1": 169, "symmetry": "Bg", "relative_intensity": null, "raman_active": true, "kinetic_energy": "O 92%", "motion": "turns SiO₄ groups"}, {"frequency_cm-1": 174, "symmetry": "Ag", "relative_intensity": null, "raman_active": true, "kinetic_energy": "O 63%, Ca 24%"}, {"frequency_cm-1": 191, "symmetry": "Au (∥ b)", "relative_intensity": 2, "raman_active": false, "kinetic_energy": "Hf 78%"}, {"frequency_cm-1": 194, "symmetry": "Bu (⊥ b)", "relative_intensity": 35, "raman_active": false, "kinetic_energy": "O 60%, Ca 34%"}, {"frequency_cm-1": 208, "symmetry": "Bg", "relative_intensity": null, "raman_active": true, "kinetic_energy": "Ca 90%"}, {"frequency_cm-1": 220, "symmetry": "Bu (⊥ b)", "relative_intensity": 26, "raman_active": false, "kinetic_energy": "O 56%, Hf 32%"}, {"frequency_cm-1": 231, "symmetry": "Au (∥ b)", "relative_intensity": 13, "raman_active": false, "kinetic_energy": "O 71%, Hf 28%"}, {"frequency_cm-1": 238, "symmetry": "Bu (⊥ b)", "relative_intensity": 1, "raman_active": false, "kinetic_energy": "O 59%, Ca 27%"}, {"frequency_cm-1": 262, "symmetry": "Bu (⊥ b)", "relative_intensity": 27, "raman_active": false, "kinetic_energy": "O 59%, Si 19%", "motion": "shifts SiO₄ groups"}, {"frequency_cm-1": 280, "symmetry": "Au (∥ b)", "relative_intensity": 16, "raman_active": false, "kinetic_energy": "O 53%, Hf 34%"}, {"frequency_cm-1": 284, "symmetry": "Bg", "relative_intensity": null, "raman_active": true, "kinetic_energy": "O 75%, Si 24%"}, {"frequency_cm-1": 288, "symmetry": "Ag", "relative_intensity": null, "raman_active": true, "kinetic_energy": "Ca 68%, O 31%"}, {"frequency_cm-1": 301, "symmetry": "Au (∥ b)", "relative_intensity": 18, "raman_active": false, "kinetic_energy": "Ca 60%, O 22%, Hf 17%"}, {"frequency_cm-1": 309, "symmetry": "Bu (⊥ b)", "relative_intensity": 17, "raman_active": false, "kinetic_energy": "O 96%", "motion": "turns SiO₄ groups"}, {"frequency_cm-1": 312, "symmetry": "Bg", "relative_intensity": null, "raman_active": true, "kinetic_energy": "O 76%, Si 21%"}, {"frequency_cm-1": 316, "symmetry": "Ag", "relative_intensity": null, "raman_active": true, "kinetic_energy": "O 83%, Si 16%"}, {"frequency_cm-1": 353, "symmetry": "Bg", "relative_intensity": null, "raman_active": true, "kinetic_energy": "O 88%"}, {"frequency_cm-1": 373, "symmetry": "Ag", "relative_intensity": null, "raman_active": true, "kinetic_energy": "O 100%", "motion": "bends SiO₄ groups"}, {"frequency_cm-1": 391, "symmetry": "Au (∥ b)", "relative_intensity": 53, "raman_active": false, "kinetic_energy": "O 91%", "motion": "bends SiO₄ groups"}, {"frequency_cm-1": 420, "symmetry": "Au (∥ b)", "relative_intensity": 14, "raman_active": false, "kinetic_energy": "O 93%", "motion": "bends SiO₄ groups"}, {"frequency_cm-1": 440, "symmetry": "Ag", "relative_intensity": null, "raman_active": true, "kinetic_energy": "O 96%", "motion": "bends SiO₄ groups"}, {"frequency_cm-1": 484, "symmetry": "Bu (⊥ b)", "relative_intensity": 21, "raman_active": false, "kinetic_energy": "O 64%, Si 34%", "motion": "bends SiO₄ groups"}, {"frequency_cm-1": 501, "symmetry": "Au (∥ b)", "relative_intensity": 12, "raman_active": false, "kinetic_energy": "O 89%"}, {"frequency_cm-1": 514, "symmetry": "Ag", "relative_intensity": null, "raman_active": true, "kinetic_energy": "O 89%"}, {"frequency_cm-1": 534, "symmetry": "Au (∥ b)", "relative_intensity": 0, "raman_active": false, "kinetic_energy": "O 68%, Si 27%", "motion": "bends SiO₄ groups"}, {"frequency_cm-1": 542, "symmetry": "Bg", "relative_intensity": null, "raman_active": true, "kinetic_energy": "O 78%, Si 22%", "motion": "bends SiO₄ groups"}, {"frequency_cm-1": 542, "symmetry": "Bu (⊥ b)", "relative_intensity": 46, "raman_active": false, "kinetic_energy": "O 71%, Si 26%", "motion": "bends SiO₄ groups"}, {"frequency_cm-1": 565, "symmetry": "Bg", "relative_intensity": null, "raman_active": true, "kinetic_energy": "O 74%, Si 25%", "motion": "bends SiO₄ groups"}, {"frequency_cm-1": 568, "symmetry": "Bu (⊥ b)", "relative_intensity": 92, "raman_active": false, "kinetic_energy": "O 96%", "motion": "stretches Hf–O"}, {"frequency_cm-1": 575, "symmetry": "Ag", "relative_intensity": null, "raman_active": true, "kinetic_energy": "O 79%, Si 18%", "motion": "bends SiO₄ groups"}, {"frequency_cm-1": 770, "symmetry": "Bg", "relative_intensity": null, "raman_active": true, "kinetic_energy": "O 91%", "motion": "stretches Hf–O"}, {"frequency_cm-1": 848, "symmetry": "Bu (⊥ b)", "relative_intensity": 100, "raman_active": false, "kinetic_energy": "O 57%, Si 43%", "motion": "stretches Si–O antisymmetrically"}, {"frequency_cm-1": 858, "symmetry": "Au (∥ b)", "relative_intensity": 55, "raman_active": false, "kinetic_energy": "O 81%, Si 19%", "motion": "stretches Si–O"}, {"frequency_cm-1": 872, "symmetry": "Bg", "relative_intensity": null, "raman_active": true, "kinetic_energy": "O 62%, Si 38%", "motion": "stretches Si–O antisymmetrically"}, {"frequency_cm-1": 880, "symmetry": "Bu (⊥ b)", "relative_intensity": 84, "raman_active": false, "kinetic_energy": "O 62%, Si 38%", "motion": "stretches Si–O antisymmetrically"}, {"frequency_cm-1": 883, "symmetry": "Ag", "relative_intensity": null, "raman_active": true, "kinetic_energy": "O 80%, Si 20%", "motion": "stretches Si–O"}, {"frequency_cm-1": 900, "symmetry": "Au (∥ b)", "relative_intensity": 62, "raman_active": false, "kinetic_energy": "O 73%, Si 26%", "motion": "stretches Si–O"}, {"frequency_cm-1": 920, "symmetry": "Ag", "relative_intensity": null, "raman_active": true, "kinetic_energy": "O 79%, Si 21%", "motion": "stretches Si–O"}, {"frequency_cm-1": 981, "symmetry": "Bg", "relative_intensity": null, "raman_active": true, "kinetic_energy": "O 69%, Si 30%", "motion": "stretches Si–O antisymmetrically"}]}}, "structure": {"cell": {"a": 6.738, "b": 8.904, "c": 7.367, "beta": 113.47}, "sites": [["Ca", "4e", 0, 0.3342, 0.25], ["Hf", "4a", 0, 0, 0], ["Si", "4e", 0, 0.6795, 0.25], ["O", "4e", 0, 0.0867, 0.25], ["O", "8f", 0.1064, 0.2141, 0.6302], ["O", "8f", 0.1753, 0.4345, 0.907]], "relaxed_in": "r²SCAN", "starting_structure": "a calculated one from the Alexandria database"}, "ground_state": {"method": "r²SCAN", "program": "dft", "energy_above_hull_meV_per_atom": 7, "magnetic_order": "none"}, "notes_on_the_results": {"notes": ["The second strongest line, at 568 cm⁻¹, is 92% as strong as the strongest, so a small error could make them change places. No line or strength counts as a value, since the structure is unstable.", "The Born charges, as means over directions and each element's atoms, are 2.46 for Ca, 5.23 for Hf, 3.41 for Si and −2.22 for O. A line's dipole needn't follow from the mean Born charges, since their principal values run from −4.53 to −1.23 for O.", "An imaginary frequency means that in r²SCAN the crystal would distort along that vibration. Moving the atoms along the vibration at 51i cm⁻¹ would lower the space group to P-1."]}, "run_times": {"this_property": ["r²SCAN DFPT Γ-point phonons, permittivity and Born charges with their ground state (16 atoms, 48 k-points, further k-points of its own for the field's response): 32 s on 16 vCPUs (AMD EPYC)."]}}